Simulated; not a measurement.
{"formula": "Li2CrF6", "space_group": "P2_1/c", "property": "electronic permittivity and Born charges", "method": {"name": "HSE06 perturbation theory, with the ions held, on the structure from r²SCAN+U (U = 1 eV on Cr), in its magnetic order", "program": "dft", "known_error": "In our tests of HSE06 on 15 magnetic insulators, beside four in which it gave no value or didn't finish, the electronic permittivity was typically 6% from the measured one, and no crystal's mean error was much over 10%, except in two compounds of Eu, whose values were 20 and 51% too high."}, "notes": ["The indices and the reflectance, at normal incidence, hold well below the gap and above the vibrations, and the polarisability is by Clausius and Mossotti's relation. A single permittivity is a mean over directions, and the single index and the reflectance follow from the mean electronic permittivity. The principal indices are listed lowest first, and the birefringence is their spread.", "Tensors have x along a and y in the plane of a and b, and a Born tensor is that of the atom at its site's listed position, with a row for each direction of the field. An element's sites are numbered in the structure's order.", "The structure's stability wasn't tested in HSE06.", "The remaining notes are on the crystal's structure and ground state.", "In our tests on five chlorides and bromides, the gap in r²SCAN with a U was up to 1.5 eV too narrow. We have tested no fluoride, whose gap may be several eV too narrow.", "r²SCAN+U can choose the wrong magnetic order, or give one to a crystal that really has none."], "caution": "Some of these results are doubtful; see the notes after them.", "values": {"electronic_permittivity": 2.42, "refractive_index": 1.55, "principal_refractive_indices": [1.545, 1.551, 1.567], "birefringence": 0.023, "reflectance_below_the_gap": 0.047, "electronic_polarisability_Å3_per_formula_unit": 7.03, "electronic_permittivity_tensor": [[2.41, 0, -0.03], [0, 2.4, 0], [-0.03, 0, 2.44]], "born_charges_e": [{"site": "Li", "mean": 1.21, "tensor": [[1.2, 0.06, 0], [0.06, 1.2, 0.01], [0, -0.01, 1.24]]}, {"site": "Cr", "mean": 4.05, "tensor": [[4.04, 0.31, -0.15], [0.31, 4.04, 0.1], [-0.14, 0.15, 4.06]]}, {"site": "F1", "mean": -1.07, "tensor": [[-0.93, -0.31, 0.45], [-0.31, -0.93, 0.44], [0.43, 0.44, -1.35]]}, {"site": "F2", "mean": -1.1, "tensor": [[-1.36, 0.73, 0.02], [0.73, -1.36, 0.01], [0.03, 0.02, -0.6]]}, {"site": "F3", "mean": -1.06, "tensor": [[-0.93, -0.31, -0.39], [-0.31, -0.93, -0.4], [-0.38, -0.37, -1.32]]}]}, "structure": {"cell": {"a": 4.56, "b": 4.562, "c": 9.878, "beta": 116.67}, "sites": [["Li", "4e", 0.3462, -0.0015, 0.3348], ["Cr", "2a", 0, 0, 0], ["F", "4e", 0.0428, 0.6919, 0.349], ["F", "4e", 0.2799, 0.2185, 0.4988], ["F", "4e", 0.348, 0.6941, 0.655]], "relaxed_in": "r²SCAN+U (U = 1 eV on Cr)", "starting_structure": "a calculated one from the Materials Project"}, "ground_state": {"method": "r²SCAN+U", "program": "dft", "energy_above_hull_meV_per_atom": 0, "magnetic_order": "ferromagnetic", "kind_of_order_is_decided_in_this_method": false}, "notes_on_the_results": {"notes": ["Where the gap without exact exchange is narrow or closed, as it is here, HSE06's electronic permittivity can be far off.", "The remaining notes are on the crystal's structure and ground state.", "The magnetic order is undecided, since the lowest states are too close to rank with confidence."]}, "run_times": {"this_property": ["HSE06 single point (18 atoms, 48 k-points, spin-polarised): 3.8 min on 16 vCPUs (AMD EPYC).", "HSE06 DFPT permittivity and Born charges with their ground state (18 atoms, 48 k-points, further k-points of its own for the field's response, spin-polarised): 3.6 min on 32 vCPUs (Intel Xeon).", "Together these used 2.9 vCPU-hours."]}}